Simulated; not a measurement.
{"formula": "Cs2RbPtO2", "space_group": "Pnnm", "property": "relaxed structure and formation energy", "method": {"name": "r²SCAN+rVV10", "program": "dft"}, "notes": ["The values with spin–orbit coupling rest on a further run, with no atom moved and the spins started along c. All the others leave it out.", "The hull is built from a list of measured and predicted phases of these elements, in the same method. Most of those were relaxed by a learned potential and then loosely by DFT, which in a few left the potential's cell as it was.", "In our tests the cohesive energies of 22 transition metals missed by 0.4 eV per atom on average, and a compound carries its elements' errors in proportion.", "The formation energy is relative to bcc Cs, bcc Rb, fcc Pt and O₂ molecules.", "Our list of phases has no other structure of this formula, so none was compared.", "Its gap is called direct or indirect in the zone of the magnetic cell, which is twice as large as the crystal's primitive cell and folds its bands.", "Without a U, the gap in r²SCAN+rVV10 of a compound with moments on an open d shell can be several times too narrow.", "The magnetic orders were compared without spin–orbit coupling, which is strong on Pt, and can change which is lowest.", "r²SCAN+rVV10 can choose the wrong magnetic order, or give one to a crystal that really has none."], "structure": {"cell": {"a": 6.195, "b": 11.28, "c": 4.574}, "sites": [["Cs", "4g", 0.3955, 0.2351, 0], ["Rb", "2a", 0, 0, 0], ["Pt", "2c", 0, 0.5, 0], ["O", "4g", 0.2534, 0.6009, 0]], "relaxed_in": "r²SCAN+rVV10", "before_relaxation": {"source": "a calculated one from the Alexandria database", "space_group": "Pnnm", "cell": {"a": 6.352, "b": 11.849, "c": 4.666}, "sites": [["Cs", "4g", 0.4246, 0.2253, 0], ["Rb", "2a", 0, 0, 0], ["Pt", "2c", 0, 0.5, 0], ["O", "4g", 0.2425, 0.6028, 0]]}}, "values": {"formation_energy_eV_per_atom": -1.074, "energy_above_hull_meV_per_atom": 20, "cohesive_energy_eV_per_atom": 3.44, "band_gap_eV": 0.28, "gap_is_direct": false, "least_direct_gap_eV": 0.37, "density_g_per_cm3": 6.01, "volume_Å3_per_atom": 26.64, "magnetic_order": "antiferromagnetic", "kind_of_order_is_decided_in_this_method": true, "net_moment_μB_per_formula_unit": 0.0, "formation_energy_with_spin_orbit_eV_per_atom": -1.07, "band_gap_with_spin_orbit_eV": 0.27, "dimensions_of_bonding": 3, "is_polar": false, "nearest_neighbours_Å": {"Pt–O": 1.94, "Cs–O": 2.86, "Rb–O": 2.98}, "neighbours": {"Cs": "3 O (1 at 2.86 and 2 at 2.89 Å) [CsO₃, with angles of 104 and 126°]", "Rb": "4 O at 2.98 Å [RbO₄ square, angles 80 to 100°]", "Pt": "2 O at 1.94 Å (180° apart)", "O": "1 Pt at 1.94 Å, 3 Cs (1 at 2.86 and 2 at 2.89 Å) and 2 Rb at 2.98 Å [OPtCs₃Rb₂ octahedron, angles 76 to 104°]"}, "shortest_distances_of_other_pairs_Å": {"Cs–Pt": 3.56, "Cs–Rb": 3.61, "Rb–Pt": 3.85, "Cs–Cs": 3.87}, "lowest_mixture_of_other_formulas": [{"formula": "Cs3PtO2", "space_group": "Pnnm", "share_of_atoms": 0.5, "formation_energy_eV_per_atom": -1.101, "structure_is_from": "OQMD"}, {"formula": "CsRb2PtO2", "space_group": "Pnnm", "share_of_atoms": 0.5, "formation_energy_eV_per_atom": -1.088, "structure_is_from": "Alexandria"}], "energy_above_that_mixture_meV_per_atom": 20}, "notes_on_the_results": {"notes": ["DFT reaches this structure both by itself and after a learned potential has taken the relaxation's first steps. No distortion of lower symmetry was looked for, except any that an order of spins or orbitals brings, so the crystal may be unstable against one.", "Spin–orbit coupling changes the gap by at most a third, and on average narrows the direct gaps by under a third of the least one, so the bands are taken not to be inverted by it."], "on_the_method": {"known_error": "On compounds with a large volume per atom in our tests, it missed measured formation enthalpies by 0.06 eV per atom and volumes by 1.7% on average. Its competing phases and elements may have used any of our builds. Put on one zero, their energies agreed within 0.13 meV per atom in nine of ten, but about one magnetic run in fifty ended in another state."}}, "run_times": {"relaxation_and_ground_state": ["The learned potential PET-MAD, first guess at the structure, which DFT may not use (12 atoms): 16 s on 4 vCPUs (Intel Xeon).", "r²SCAN+rVV10 single point, 7 runs (12 atoms): from 10 s (40 k-points, light settings) to 24 s (48 k-points, spin-polarised, light settings) on 4 vCPUs (Intel Xeon), summing to 2.2 min.", "r²SCAN+rVV10 single point, 9 runs (spin-polarised): from 10 s (12 atoms, 128 k-points) to 28 s (24 atoms, 60 k-points) on 16 vCPUs, summing to 2.3 min.", "r²SCAN+rVV10 relaxation, 2 runs (12 atoms, spin-polarised): 13 s (24 k-points, 5 steps) and 20 s (60 k-points, 7 steps) on 16 vCPUs (Intel Xeon).", "r²SCAN+rVV10 single point with band energies, 3 runs (24 atoms, spin-polarised): from 23 s (24 k-points, bands at 14 k-points) to 98 s (60 k-points, bands at 36 k-points) on 16 vCPUs (Intel Xeon), summing to 3.3 min.", "r²SCAN+rVV10+SOC single point with band energies, 2 runs (24 atoms, 24 k-points): 86 s (bands at 14 k-points) and 1.9 min (with a search for the band edges over many further k-points) on 16 vCPUs (Intel Xeon).", "Together these used 2.7 vCPU-hours."]}}